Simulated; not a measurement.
{"formula": "BaZrNb2O8", "space_group": "P-3m1", "property": "relaxed structure and formation energy", "method": {"name": "r²SCAN", "program": "dft", "known_error": "On oxides and halides in our tests, it missed measured formation enthalpies by 0.07 eV per atom and volumes by 1% on average. Its competing phases and elements may have used any of our builds. Put on one zero, their energies agreed within 0.13 meV per atom in nine of ten, but about one magnetic run in fifty ended in another state."}, "notes": ["A learned potential took the relaxation's first steps, and DFT finished it. No distortion of lower symmetry was looked for, except any that an order of spins or orbitals brings, so the crystal may be unstable against one.", "The hull is built from a list of measured and predicted phases of these elements, in the same method. Most of those were relaxed by a learned potential and then loosely by DFT, which in a few left the potential's cell as it was.", "In our tests the cohesive energies of 22 transition metals missed by 0.4 eV per atom on average, and a compound carries its elements' errors in proportion.", "A label such as O1 counts that element's sites, in the structure's order.", "The formation energy is relative to bcc Ba, ω-Zr (lower in r²SCAN than its usual form), bcc Nb and O₂ molecules.", "Our list of phases has no other structure of this formula, so none was compared.", "In a wide-gap oxide of Ti, V, Nb, Ta, Mo or W, the gap in r²SCAN is typically 0 to 15% below the measured edge of absorption, by our tests."], "values": {"formation_energy_eV_per_atom": -3.15, "energy_above_hull_meV_per_atom": 127, "cohesive_energy_eV_per_atom": 6.76, "band_gap_eV": 4.58, "gap_is_direct": false, "least_direct_gap_eV": 4.64, "density_g_per_cm3": 4.12, "volume_Å3_per_atom": 18.22, "magnetic_order": "none", "dimensions_of_bonding": 3, "is_polar": false, "nearest_neighbours_Å": {"Nb–O": 1.77, "Zr–O": 2.08, "Ba–O": 2.82}, "neighbours": {"Ba": "12 O (6 at 2.82 and 6 at 3.41 Å)", "Zr": "6 O at 2.08 Å [ZrO₆ octahedron, angles 85 to 95°]", "Nb": "4 O (1 at 1.77 and 3 at 1.87 Å) [NbO₄ tetrahedron]", "O1": "1 Nb at 1.77 Å and 3 Ba at 3.41 Å", "O2": "1 Nb at 1.87 Å, 1 Zr at 2.08 Å (Nb–O–Zr 158°) and 1 Ba at 2.82 Å"}, "shortest_distances_of_other_pairs_Å": {"Ba–Zr": 3.62, "Ba–Nb": 3.84, "Zr–Nb": 3.88}, "lowest_mixture_of_other_formulas": [{"formula": "BaNb2O6", "space_group": "P2_1/c", "share_of_atoms": 0.75, "formation_energy_eV_per_atom": -3.121, "structure_is_from": "the Materials Project"}, {"formula": "ZrO2", "space_group": "P2_1/c", "share_of_atoms": 0.25, "formation_energy_eV_per_atom": -3.742, "structure_is_from": "the Materials Project"}], "energy_above_that_mixture_meV_per_atom": 127}, "structure": {"cell": {"a": 5.902, "c": 7.245}, "sites": [["Ba", "1a", 0, 0, 0], ["Zr", "1b", 0, 0, 0.5], ["Nb", "2d", "1/3", "2/3", 0.2437], ["O", "2d", "1/3", "2/3", -0.0013], ["O", "6i", 0.1583, 0.8417, 0.319]], "relaxed_in": "r²SCAN", "before_relaxation": {"source": "a calculated one from the Alexandria database", "space_group": "P-3m1", "cell": {"a": 5.99, "c": 7.351}, "sites": [["Ba", "1a", 0, 0, 0], ["Zr", "1b", 0, 0, 0.5], ["Nb", "2d", "1/3", "2/3", 0.246], ["O", "2d", "1/3", "2/3", 0.0005], ["O", "6i", 0.1581, 0.8419, 0.3199]]}}, "notes_on_the_results": {"notes": ["Through its 12 O, Ba shares faces with 2 Zr, and edges with 6 Ba and 6 Nb. Through its 6 O, Zr shares faces with 2 Ba, and corners with 6 Nb. Through its 4 O, Nb shares edges with 3 Ba, and corners with 3 Zr.", "No moments survive from a start with parallel spins.", "The band gap is indirect, from M to Γ. The least direct gap lies at Γ."]}, "run_times": {"relaxation_and_ground_state": ["The learned potential PET-MAD, first guess at the structure, which DFT may not use (12 atoms): 12 s on 4 vCPUs (Intel Xeon).", "r²SCAN single point, 2 runs (12 atoms): 9 s (240 k-points) and 11 s (4×4×4 k-mesh, spin-polarised) on 4 vCPUs (AMD EPYC).", "r²SCAN relaxation (12 atoms, 4×4×4 k-mesh, 6 steps): 13 s on 4 vCPUs (AMD EPYC).", "r²SCAN single point with band energies, 2 runs (12 atoms, 4×4×4 k-mesh): 9 s (bands at 13 k-points) and 10 s (bands at 38 k-points) on 4 vCPUs (AMD EPYC).", "Together these used 4.3 vCPU-minutes."]}}